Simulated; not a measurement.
{"formula": "Ba4ZnTiTa2O12", "space_group": "I4_1/amd", "property": "refractive index and optical absorption", "method": {"name": "r²SCAN by independent particles, moved to HSE06's gap, without excitons, local fields, phonons or spin–orbit coupling", "program": "dft", "known_error": "In our tests on 54 crystals with direct gaps over 1.2 eV, it missed the refractive index measured below the gap by 3% on average, while Abbe numbers were about a quarter too high, and absorption near the edge was often only half the measured."}, "notes": ["The onsets share the error of HSE06's gap. In our tests on 25 oxides of early transition metals to which it gave 2 to 4 eV, HSE06 missed the measured gap, mostly an edge of absorption, by 0.4 eV on average, and was usually too wide.", "The remaining notes are on the crystal's structure and ground state.", "The gap in r²SCAN is typically 20 to 30% too narrow, by our tests."], "caution": "The crystal's structure or ground state is in some doubt; see the notes after the results.", "structure": {"origin_choice": 2, "cell": {"a": 8.112, "c": 16.376}, "sites": [["Ba", "16f", 0.2432, 0, 0], ["Zn", "4a", 0, 0.75, 0.125], ["Ti", "4b", 0, 0.25, 0.375], ["Ta", "8e", 0, 0.25, 0.1264], ["O", "8e", 0, 0.25, 0.0091], ["O", "8e", 0, 0.25, 0.2548], ["O", "16h", 0, 0.0021, 0.3783], ["O", "16h", 0, 0.0091, 0.1298]], "relaxed_in": "r²SCAN", "starting_structure": "a calculated one from the Alexandria database"}, "values": {"refractive_index_at_long_wavelengths": 2.13, "electronic_permittivity": 4.54, "refractive_index_at_589_nm": 2.19, "refractive_index_at_589_nm_by_polarisation": {"across c": 2.18, "along c": 2.2}, "birefringence_at_long_wavelengths": 0.011, "birefringence_at_589_nm": 0.012, "abbe_number": 27, "onset_of_direct_absorption_at_1_per_μm_eV": 4.09, "onset_above_band_gap_eV": 0.33, "onset_of_direct_absorption_at_10_per_μm_eV": 4.38, "direct_absorption_at_589_nm_per_μm": 0, "efficiency_of_an_ideal_solar_cell_0.5_μm_thick_by_direct_absorption_percent": 0.0}, "ground_state": {"method": "r²SCAN", "program": "dft", "energy_above_hull_meV_per_atom": 8, "magnetic_order": "none"}, "notes_on_the_results": {"notes": ["Every transition is moved up by 1.07 eV, which makes the least direct gap 4.01 eV, as in HSE06. The band gap in HSE06 is 3.76 eV, and without phonons nothing is absorbed between the two. The calculated cell is nearly 4 copies of a smaller one, whose bands it folds together, so the least direct gap here may be an indirect gap of that smaller cell.", "The transition across r²SCAN's least direct gap, at Γ in this cell's folded zone, is forbidden or nearly so: its Kane energy 2|p|²/m is under 0.01 eV. The first transition at that point whose mean Kane energy is 1 eV or more lies 0.91 eV higher.", "The polarisations' onsets lie close together: their spread, from where one reaches 1 per μm to where all do, is 0.04 eV.", "Up to 11 eV, the mean ε₂, smoothed by 0.1 eV, has peaks of 4.0 at 5.2 eV and 6.5 at 7.3 eV.", "The remaining notes are on the crystal's structure and ground state.", "Learned potentials relaxed some other structures of this formula and put them higher, and DFT didn't calculate them, so one may still be lower."]}, "run_times": {"this_property": ["HSE06 single point with band energies (40 atoms, 16 k-points, bands at 4 k-points): 52 s on 16 vCPUs (AMD EPYC).", "r²SCAN single point with independent-particle optics (40 atoms, 32 k-points, 349 bands, k·p interpolation between the k-points): 3.3 min on 4 vCPUs (AMD EPYC).", "r²SCAN single point with independent-particle optics (40 atoms, 32 k-points, 1 k-point for the optics, 132 empty bands): 52 s on 4 vCPUs (AMD EPYC).", "Together these used 31 vCPU-minutes."]}}